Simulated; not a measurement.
{"formula": "BaCuIn2Sn", "space_group": "I4mm", "property": "phonon-limited electrical resistivity", "method": {"name": "Harmonic phonons and their coupling to the electrons by linear response in r²SCAN, without spin–orbit coupling, and then the Boltzmann equation, whose result our own script scales to the converged plasma energy", "program": "dft", "known_error": "In our tests it gave 0.35 to 1.6 times the measured resistivities of 37 compounds, and typically 0.85 times."}, "notes": ["The mesh of phonons stands for a supercell 12 Å wide. The electrons' smearing of 0.4 eV, with which the phonons were calculated, can hide a weak charge-density wave. For the sums over the Fermi surface, the phonons and their coupling were interpolated onto a much denser mesh.", "The resistivity that is given without an axis is the inverse of the conductivity's mean over directions, the mean free path is a mean too, and the plasma energy a root mean square.", "In our tests on 20 superconductors, λ in r²SCAN was typically 1.5 times the value inferred from experiment."], "caution": "Some of these results are doubtful; see the notes after them.", "structure": {"cell": {"a": 4.736, "c": 11.811}, "sites": [["Ba", "2a", 0, 0, 0], ["Cu", "2a", 0, 0, 0.3738], ["In", "4b", 0, 0.5, 0.2627], ["Sn", "2a", 0, 0, 0.5976]], "relaxed_in": "r²SCAN", "starting_structure": "a guess, made by putting other elements into another crystal's structure, and relaxing or resizing it with learned potentials"}, "values": {"resistivity_300K_microohm_cm": 22, "resistivity_by_axis_300K_microohm_cm": {"a": 18, "c": 44}, "resistivity_rise_300K_percent_per_K": 0.34, "resistivity_77K_microohm_cm": 4.6, "resistivity_of_8nm_wire_along_best_of_three_axes_300K_microohm_cm": 37, "current_weighted_mean_free_path_300K_nm": 9.6, "drude_lifetime_300K_fs": 11, "electronic_thermal_conductivity_by_wiedemann_franz_300K_W_per_m_K": 33, "plasma_energy_eV": 4.5, "plasma_energy_by_axis_eV": {"a": 5.0, "c": 3.2}, "root_mean_square_fermi_speed_1e6_m_per_s": 0.75, "states_of_both_spins_at_fermi_level_per_eV_per_atom": 0.36, "electron_phonon_coupling_lambda": 0.39, "transport_electron_phonon_coupling": 0.38, "phonon_energy_below_which_half_of_the_transport_coupling_lies_meV": 10, "phonon_energy_below_which_half_of_the_resistivity_at_77K_lies_meV": 9.4}, "ground_state": {"method": "r²SCAN", "program": "dft", "energy_above_hull_meV_per_atom": 9, "magnetic_order": "none"}, "notes_on_the_results": {"notes": ["In μΩ cm, the resistivity is 1207 times the transport coupling, λ_tr, over the square of the plasma energy in eV, times 0.98 for how fully 300 K excites the phonons, and times 0.99 for the rest: the current favours the states that scatter least, and the bands change within kT of the Fermi level. The rise with temperature and the value at 77 K are by Ziman's formula, which at 77 K lay 10 to 80% above the full Boltzmann equation in our tests.", "The wire is a square one along a, the best of three directions at right angles, whose walls scatter every electron diffusely. Wires in other directions may differ: in our two tests on cubic metals, they gave up to 7% more in NiAl, and about twice as much in ReO₃.", "The mean free path isn't scaled to the converged plasma energy, and its convergence with the mesh for the Fermi surface wasn't checked. With an eighth of the points on the mesh for the Fermi surface, the resistivity comes out within 1%, and the wire's differs by under 1%. The full mesh's density of states is within 3% of the converged one. The phonons' own mesh wasn't refined. The phonons were calculated directly at none of the wavevectors that would double the primitive cell, so an instability there could be missed."]}, "run_times": {"this_property": ["r²SCAN single point, 2 runs (5 atoms): 8 s (75 k-points) and 27 s (864 k-points) on 4 vCPUs (Intel Xeon).", "r²SCAN relaxation (5 atoms, 288 k-points, 6 steps): 28 s on 4 vCPUs (Intel Xeon).", "r²SCAN relaxation (5 atoms, 864 k-points, 7 steps): 10 s on 16 vCPUs (Intel Xeon).", "r²SCAN DFPT electron–phonon coupling with its ground state, Boltzmann resistivity and Eliashberg equations (5 atoms, 243 k-points, 9-point q-mesh, 9,000-point fine k- and q-mesh): 36 min on 16 vCPUs (Intel Xeon).", "Together these used 9.6 vCPU-hours."]}}